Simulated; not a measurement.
{"formula": "Ba3PtS2", "space_group": "Immm", "property": "large polarons", "method": {"name": "r²SCAN+rVV10, by Fröhlich's model and Feynman's solution of it, from the band masses, the Born charges and the vibrations at Γ, with the response to a field in r²SCAN", "program": "dft", "known_error": "In our tests on six simple semiconductors and halides, the electrons' coupling lay within 20% of the value that follows from measurements in five (listed by Devreese, arXiv:cond-mat/0004497) and was half of it in CuCl (whose measured phonon we took from memory), and holes, edges of d or f bands and compounds of Pb, Bi or Po weren't tested."}, "notes": ["Spin–orbit coupling is left out. Where an edge is made of the levels of Pt, other than s levels, it can change that carrier's mass severalfold, and the other values change with the mass.", "Masses are in electron masses, at the polar phonons' energy from each band edge, and α is the Fröhlich coupling. The model leaves out short-range forces, which can trap a carrier whatever its α.", "Here k is in the reciprocal vectors of the cell that is given.", "The remaining notes are on the crystal's structure and ground state.", "The gap in r²SCAN+rVV10 is typically 20 to 30% too narrow, by our tests.", "With spin–orbit coupling a gap in r²SCAN+rVV10 is usually too narrow, so it needn't be nearer the real one than the gap without."], "structure": {"cell": {"a": 4.498, "b": 6.372, "c": 13.556}, "sites": [["Ba", "2a", 0, 0, 0], ["Ba", "4i", 0, 0, 0.3329], ["Pt", "2d", 0.5, 0, 0.5], ["S", "4j", 0.5, 0, 0.1674]], "relaxed_in": "r²SCAN+rVV10", "starting_structure": "a calculated one from the Alexandria database"}, "values": {"electron_frohlich_coupling": 2.08, "electron_polaron_binding_meV": 53, "electron_polaron_mass_m_e": 1.1, "hole_frohlich_coupling": null, "hole_polaron_binding_meV": null, "hole_polaron_mass_m_e": null, "mean_longitudinal_polar_phonon_meV": 25}, "ground_state": {"method": "r²SCAN+rVV10", "program": "dft", "energy_above_hull_meV_per_atom": 61, "magnetic_order": "none"}, "notes_on_the_results": {"notes": ["ε∞ is 5.79 and ε₀ is 14.2, and 1/ε∞ − 1/ε₀, as a mean over directions, is 0.102. The longitudinal polar modes that screen most lie between 11 and 30 meV.", "Electrons, at the zone-boundary point k = (0.5, 0.5, 0): the conductivity mass is 0.68, and α uses ⟨√m⟩² = 0.73. Summed over the polar modes, α is 2.08, and with a mean phonon of 25 meV the length √(ħ/2mω) is 14.5 Å. The polaron is bound by 53.1 meV, and its mass is 1.1. By direction and band, the masses run from about 0.42 to 1.4 or more, so one mass stands for them only roughly. Another valley at the zone-boundary point k = (0, 0.5, 0.5), 0.11 eV further from the gap, is left out.", "Holes, at the zone-boundary point k = (0.5, 0.5, 0): the conductivity mass is 0.55, and α uses ⟨√m⟩² = 0.85. Summed over the polar modes, α is 2.26, and with a mean phonon of 25 meV the length √(ħ/2mω) is 13.4 Å. The polaron is bound by 58.1 meV, and its mass is 1.0. With the band's anisotropy, the coupling is taken to add to the polaron's mass as α = 2.98 would in a round band. By direction and band, the masses run from about 0.26 to 8.3 or more, so one mass stands for them only roughly. None of these numbers for the holes counts as a value, since in r²SCAN+rVV10 another valley at the zone-boundary point k = (0, 0.5, 0.5), or a flat stretch of the band, lies within 0.05 eV of their edge, and the model leaves that out."]}, "run_times": {"this_property": ["r²SCAN+rVV10 finite-difference Γ-point phonons with their ground state (6 atoms, 72 k-points): 35 s on 16 vCPUs (Intel Xeon).", "r²SCAN DFPT permittivity and Born charges with their ground state (6 atoms, 72 k-points, 243-point k-mesh for the density and further k-points of its own for the field's response): 66 s on 4 vCPUs (AMD EPYC).", "r²SCAN+rVV10 single point with band energies, 7 runs (6 atoms, 48 k-points): from 10 s (bands at 11 k-points) to 15 s (bands at 91 k-points) on 4 vCPUs (Intel Xeon), summing to 88 s.", "Together these used 20 vCPU-minutes."]}}